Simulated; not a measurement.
{"formula": "Sm2Ir3Ge5", "space_group": "Ibam", "property": "plasma frequency and Fermi velocity", "method": {"name": "r²SCAN", "program": "Our DFT code and BoltzTraP2 26.3.1", "known_error": "In our tests on 28 metals, its plasma frequencies missed the measured ones by 13% in the median and were mostly too high, most of all in the magnets Fe and FeSn, at 1.7 and 2.6 times the measured."}, "notes": ["BoltzTraP2 interpolated the bands from 1718 irreducible k-points. The sums over the Fermi surface are at 300 K, without spin–orbit coupling. The plasma frequency is Drude's, unscreened. All electrons are taken to have one mean free path λ, which isn't calculated. Correlations that make electrons heavier are left out.", "The remaining notes are on the crystal's structure and ground state.", "Sm is calculated as trivalent, with its 4f electrons held in the core, so their moment and levels are left out. Its PAW file is pslibrary's, regenerated with an added f projector that was set by agreement with VASP.", "The ground state's values with spin–orbit coupling are our DFT code's without it, plus the changes that VASP finds in r²SCAN, since our DFT code can't add it with our PAW files that hold 4f electrons in the core."], "values": {"plasma_frequency_eV": 2.48, "rms_fermi_velocity_1e5_m_per_s": 3.61, "resistivity_times_mean_free_path_1e-16_ohm_m2": 32.1, "lowest_plasma_frequency_eV": 2.37, "highest_plasma_frequency_eV": 2.6, "resistivity_times_mean_free_path_along_best_axis_1e-16_ohm_m2": 30.0, "resistivity_times_mean_free_path_along_worst_axis_1e-16_ohm_m2": 34.2}, "structure": {"cell": {"a": 10.188, "b": 11.82, "c": 6.054}, "sites": [["Sm", "8j", 0.2275, 0.3672, 0], ["Ir", "4a", 0, 0, 0.25], ["Ir", "8j", 0.1107, 0.6414, 0], ["Ge", "4b", 0.5, 0, 0.25], ["Ge", "8g", 0, 0.2249, 0.25], ["Ge", "8j", 0.16, 0.0997, 0]], "relaxed_in": "r²SCAN", "starting_structure": "a calculated one from the Materials Project"}, "ground_state": {"method": "r²SCAN", "program": "our DFT code", "energy_above_hull_meV_per_atom": 0, "magnetic_order_without_4f_moments": "none"}, "notes_on_the_results": {"notes": ["The plasma frequency is 2.60 eV along c, 2.47 along a and 2.37 along b, with a root mean square of 2.48. On their own k-mesh, these sums have 0.33 states per eV and atom at the Fermi level.", "The resistivity times λ is 30.0 × 10⁻¹⁶ Ω m² along c, 32.3 along b and 34.2 along a, with a harmonic mean of 32.1."]}, "run_times": {"this_property": ["Our DFT code, r²SCAN single point with band energies, 10 runs (20 atoms, 144 k-points): from 22 s (bands at 51 k-points) to 2.6 min (bands at 859 k-points) on 16 vCPUs (AMD EPYC), summing to 13 min.", "BoltzTraP2, band interpolation and Boltzmann transport, 5 runs (20 atoms, 6 bands): from 3 s (51 irreducible k-points) to 19 s (1,718 irreducible k-points) on 4 vCPUs (AMD EPYC), summing to 33 s.", "Together these used 3.6 vCPU-hours."]}}